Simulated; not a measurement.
{"formula": "Ba6IrS2I3", "space_group": "C2/m", "property": "orbital make-up of the electronic states", "method": {"name": "r²SCAN+rVV10, with Löwdin's projections of the states", "program": "our DFT code", "known_error": "In our tests on 61 crystals, our DFT code and VASP agreed within 0.05 eV on a centre and 1 point on a share nine times in ten, but another choice of orbitals often changes a share by 10 to 60% of itself, and typically moves a centre by 0.1 eV, or by 0.3 for an early metal's d and 0.7 for a metal's p."}, "notes": ["Our DFT code projects the states on free atoms' orbitals, made orthogonal by Löwdin's method, and our own script averages over energy, so counts and shares are approximate.", "A shell's centre is the mean energy of the middle 80% of its filled states, over all its element's atoms, and its marks are the means around their 10% and 90% points. Its count includes its share of the bonds, so a formally empty shell has one too.", "Energies are from the valence-band top, and states are counted down to −12 eV, or −17 for Ba 5p, S 3p and I 5p. A shell may have gaps between its marks, so its centre is a mean and needn't be a level. Weight in a distant band can pull a mark far out, and the centre too.", "The shares of the highest filled and the lowest empty state are means over any states that are degenerate with them. Those within 0.3 eV can differ, since a flatter band nearby can outweigh that state.", "The rest of the states lies in shells that aren't named, such as most elements' outer s, or in no orbital, as between the atoms. Most metals' empty p shells aren't projected on, so their neighbours' counts and shares take in part of that weight.", "The empty d shell of Ba is projected on for the shares, and not for the counts.", "The d shell of Ba is wide enough to take in part of the neighbours' states, so its weight in the filled states can be too high.", "These states are calculated without spin–orbit coupling, which would split Ba 5p, I 5p and Ir 5d.", "The remaining notes are on the crystal's structure and ground state.", "r²SCAN+rVV10 can choose the wrong magnetic order, or give one to a crystal that really has none."], "caution": "The crystal's structure or ground state is in some doubt; see the notes after the results.", "values": {"filled_shells": {"Ba 5p": {"electrons_per_atom": 6.0, "centre_eV": -14.53, "lower_mark_eV": -15.1, "upper_mark_eV": -14.0}, "Ir 5d": {"electrons_per_atom": 8.8, "centre_eV": -2.15, "lower_mark_eV": -2.4, "upper_mark_eV": -1.9}, "S 3p": {"electrons_per_atom": 5.4, "centre_eV": -3.85, "lower_mark_eV": -4.2, "upper_mark_eV": -3.7}, "I 5p": {"electrons_per_atom": 5.7, "centre_eV": -5.22, "lower_mark_eV": -5.7, "upper_mark_eV": -4.6}}, "shares_within_0.3_eV_of_the_valence_band_top_percent": {"Ba 5d": 74, "S 3p": 3, "I 5p": 2, "Ir 5d": 1, "the rest": 21}, "shares_within_0.3_eV_of_the_conduction_band_bottom_percent": {"Ba 5d": 77, "Ir 5d": 5, "S 3p": 2, "I 5p": 1, "the rest": 15}, "shares_of_the_highest_filled_state_percent": {"Ba 5d": 71, "S 3p": 3, "I 5p": 2, "Ir 5d": 1, "the rest": 23}, "shares_of_the_lowest_empty_state_percent": {"Ba 5d": 70, "S 3p": 1, "I 5p": 1, "the rest": 28}}, "structure": {"cell": {"a": 8.051, "b": 13.796, "c": 8.658, "beta": 107.94}, "sites": [["Ba", "4i", 0.2544, 0, 0.7965], ["Ba", "8j", 0.2238, 0.1601, 0.1976], ["Ir", "2a", 0, 0, 0], ["S", "4g", 0, 0.3347, 0], ["I", "2d", 0, 0.5, 0.5], ["I", "4h", 0, 0.1713, 0.5]], "relaxed_in": "r²SCAN+rVV10", "starting_structure": "a calculated one from the Alexandria database"}, "ground_state": {"method": "r²SCAN+rVV10", "program": "our DFT code", "energy_above_hull_meV_per_atom": 4, "magnetic_order": "antiferromagnetic"}, "notes_on_the_results": {"notes": ["The highest energy at which Ba 5p holds most of the states is −14.02 eV, and the next band begins 1.00 eV above that.", "The remaining notes are on the crystal's structure and ground state.", "Each spin is spread over several atoms or lies between them. The spin density's absolute value adds up to 2.02 μB per formula unit, and the moments within atomic spheres, without their signs, to 0.53. The state that counts as parallel spins has a net moment of 1.93 μB per formula unit.", "In its magnetic order, a distortion strains the crystal by up to 0.8% and shifts atoms by up to 0.08 Å, which is averaged out in the structure that is given.", "The ground state's band edges weren't searched for again with spin–orbit coupling, so its gap with that may be too wide.", "In r²SCAN+rVV10, a gap as narrow as this crystal's is often half the real one, or less."]}, "run_times": {"this_property": ["Our DFT code, r²SCAN+rVV10 single point with density of states, 2 runs (24 atoms, 48 k-points, 245-point k-mesh for the density of states, spin-polarised): 7.8 to 8.0 min each on 16 vCPUs (Intel Xeon).", "Of these, the runs added for the analysis of the shells (methods run: r²SCAN+rVV10) used 2.1 vCPU-hours.", "A calculation may also rest on runs that weren't added for it."]}}